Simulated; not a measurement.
{"material": "amorphous Mg₀.₆Zr₀.₄O₁.₄ on Ga₂AsP", "family": "amorphous insulators on silicon, germanium and other cubic channels", "design": {"channel": "Ga2AsP", "host": "Mg", "guest": "Zr", "share": 0.4, "nitrogen": 0}, "what": "one periodic stack of amorphous Mg₀.₆Zr₀.₄O₁.₄ and Ga₂AsP(001), with two interfaces", "formula": "Ga48Mg34Zr23As20O92P20", "method": "A stack is periodic, with two abrupt interfaces on Ga₂AsP(001), and has no native oxide, interlayer, hydrogen or fixed charge. Both of the channel's faces end in Ga. The insulator has just enough extra anions to take the electrons of the faces' cut bonds. The channel is an unstrained, ordered cell of eight atoms, and not a random alloy. The insulator was melted and quenched between the faces by the learned potential PET-MAD, with every mass set to 25 u, under restraints that keep the channel whole, its back bonds free of anions, the anions apart and the film unpolarised. Then r²SCAN relaxed it for up to about eight steps at one k-point, with the channel's inner planes held, and lined up the two sides by the potentials at their atoms. The insulator's edges are medians over 6 cells of the glass alone, which PET-MAD quenched and r²SCAN relaxed. They are from PBE0 with 1/ε∞ of exact exchange, in one snapshot of PET-MAD's zero-point and 300 K vibrations. The channel's edges are HSE06's at r²SCAN's lattice, with the valence edge raised as spin–orbit coupling raises r²SCAN's. The code is our DFT code, but for the channel's lattice and spin–orbit shift and the glass's ε∞, which are VASP's.", "check_against_measurements": {"summary": "This method failed its check, against internal photoemission from one group on 12 channels and photoemission from seven groups on silicon. Between channels, a change in the insulator's conduction edge over the channel's valence edge was 0.68 eV off (root mean square), where 0.5 was allowed and predicting no change gives 0.70. A change of insulator was 0.69 eV off for electrons, against 0.64, and 0.87 for holes, against 0.92. Without silica, both were about twice as far off as predicting no change. Against internal photoemission, the conduction edges of insulators other than silica lay 0.5 eV too low on silicon, on average, and 0.5 eV too high on germanium. Barriers for holes were 0.7 eV too high on average, and Al₂O₃'s and HfO₂'s on silicon 0.9 to 2.3 eV too high. Nine of the alloy channels weren't compared, SiGe among them. The channel's gap, which the barrier for electrons subtracts, is unchecked, as are the density, the permittivity and the bonds.", "properties": {}}, "caveats": ["The potential feels no long-range field, and it sets where the ions near the interface end up, and so the interface's dipole. Melting eight pairs again in r²SCAN moved their mean barriers by up to 0.7 eV, and the standard errors leave that out.", "A stack has a gap if r²SCAN gives it over 0.3 eV at its one k-point. The others are averaged in, and the mean is unsound if they are the majority.", "By our own rule, a cell is partly crystallised if its cations' strongest Bragg peak is over half a perfect crystal's. Glassy ones have 0.15 to 0.4 of it, and some lie between.", "The hybrid's gaps of these glasses can miss those of real films by about 2 eV either way. Silica's is 9.9 eV against a measured 8.9 (Afanas'ev and Stesmans, 2000)."], "this_stack": {"electron_barrier_ev": 1.156, "hole_barrier_ev": 3.048, "r2scan_gap_at_one_k_point_ev": 2.065}, "mean_of_all_stacks": {"electron_barrier_ev": 1.433, "hole_barrier_ev": 2.771, "percent_with_a_gap": 100.0}, "partly_crystallised": false, "strongest_bragg_peak_of_the_cations": 0.171, "mean_atom_of_the_channel_faces": {"bonds_to_insulator_anions": 2.0, "bonds_to_insulator_cations": 0.375, "bonds_along_the_face": 0.0, "share_with_under_four_bonds": 0.0}, "largest_force_left_ev_angstrom": 0.15, "quench_ps": 14.1, "structure_from_learned_potential": {"lattice_angstrom": [[11.115, 0.0, 0.0], [0.0, 11.115, 0.0], [0.0, 0.0, 31.204]], "sites_fractional": [["Ga", 0.0175, 0.0269, 0.4464], ["Ga", 0.2365, 0.247, 0.4489], ["Ga", 0.9847, 0.4929, 0.4406], ["Ga", 0.249, 0.7747, 0.4529], ["Ga", 0.4848, 0.9725, 0.4502], ["Ga", 0.775, 0.277, 0.4469], ["Ga", 0.558, 0.5271, 0.4512], ["Ga", 0.7277, 0.7573, 0.4335], ["P", 0.1251, 0.3758, 0.401], ["As", 0.3813, 0.1301, 0.4069], ["P", 0.1251, 0.8824, 0.4038], ["As", 0.375, 0.6216, 0.4111], ["P", 0.6372, 0.3832, 0.4016], ["As", 0.8713, 0.1263, 0.4013], ["P", 0.6055, 0.8811, 0.3952], ["As", 0.877, 0.6354, 0.3979], ["Ga", 0.0048, 0.25, 0.3561], ["Ga", 0.2507, 0.0063, 0.3587], ["Ga", 0.0111, 0.7573, 0.3561], ["Ga", 0.2511, 0.5026, 0.359], ["Ga", 0.5074, 0.2539, 0.3589], ["Ga", 0.7427, 0.0008, 0.3556], ["Ga", 0.4915, 0.7409, 0.3569], ["Ga", 0.7502, 0.5037, 0.3548], ["P", 0.125, 0.125, 0.3117], ["As", 0.375, 0.375, 0.3117], ["P", 0.125, 0.625, 0.3117], ["As", 0.375, 0.875, 0.3117], ["P", 0.625, 0.125, 0.3117], ["As", 0.875, 0.375, 0.3117], ["P", 0.625, 0.625, 0.3117], ["As", 0.875, 0.875, 0.3117], ["Ga", 0.0044, 0.0, 0.2672], ["Ga", 0.2456, 0.25, 0.2672], ["Ga", 0.0044, 0.5, 0.2672], ["Ga", 0.2456, 0.75, 0.2672], ["Ga", 0.5044, 0.0, 0.2672], ["Ga", 0.7456, 0.25, 0.2672], ["Ga", 0.5044, 0.5, 0.2672], ["Ga", 0.7456, 0.75, 0.2672], ["P", 0.125, 0.375, 0.2226], ["As", 0.375, 0.125, 0.2226], ["P", 0.125, 0.875, 0.2226], ["As", 0.375, 0.625, 0.2226], ["P", 0.625, 0.375, 0.2226], ["As", 0.875, 0.125, 0.2226], ["P", 0.625, 0.875, 0.2226], ["As", 0.875, 0.625, 0.2226], ["Ga", 0.0044, 0.25, 0.1781], ["Ga", 0.2456, 0.0, 0.1781], ["Ga", 0.0044, 0.75, 0.1781], ["Ga", 0.2456, 0.5, 0.1781], ["Ga", 0.5044, 0.25, 0.1781], ["Ga", 0.7456, 0.0, 0.1781], ["Ga", 0.5044, 0.75, 0.1781], ["Ga", 0.7456, 0.5, 0.1781], ["P", 0.125, 0.125, 0.1336], ["As", 0.375, 0.375, 0.1336], ["P", 0.125, 0.625, 0.1336], ["As", 0.375, 0.875, 0.1336], ["P", 0.625, 0.125, 0.1336], ["As", 0.875, 0.375, 0.1336], ["P", 0.625, 0.625, 0.1336], ["As", 0.875, 0.875, 0.1336], ["Ga", 0.0011, 0.0012, 0.0861], ["Ga", 0.2497, 0.2481, 0.0891], ["Ga", 0.0109, 0.4975, 0.0868], ["Ga", 0.2448, 0.7494, 0.0882], ["Ga", 0.5089, 0.9989, 0.0883], ["Ga", 0.752, 0.2423, 0.0884], ["Ga", 0.5013, 0.5043, 0.091], ["Ga", 0.7556, 0.7444, 0.0877], ["P", 0.1307, 0.365, 0.0404], ["As", 0.3929, 0.1372, 0.0449], ["P", 0.1336, 0.8789, 0.0424], ["As", 0.3701, 0.6187, 0.0431], ["P", 0.6348, 0.386, 0.0521], ["As", 0.8642, 0.1124, 0.0369], ["P", 0.6276, 0.8663, 0.0433], ["As", 0.9, 0.6328, 0.0401], ["Ga", 0.0197, 0.224, 0.9974], ["Ga", 0.2491, 0.0279, 0.0047], ["Ga", 0.0186, 0.7719, 0.9892], ["Ga", 0.2792, 0.4623, 0.9972], ["Ga", 0.5241, 0.2761, 0.0035], ["Ga", 0.7622, 0.9375, 0.9903], ["Ga", 0.5186, 0.7271, 0.0017], ["Ga", 0.7431, 0.5148, 0.008], ["O", 0.9854, 0.2653, 0.8474], ["O", 0.1356, 0.0491, 0.7222], ["O", 0.7119, 0.807, 0.7237], ["Zr", 0.7706, 0.5848, 0.5926], ["O", 0.3518, 0.3858, 0.6081], ["O", 0.8186, 0.4303, 0.565], ["O", 0.9657, 0.3035, 0.7532], ["Mg", 0.7433, 0.6414, 0.8321], ["O", 0.9677, 0.6402, 0.7163], ["Mg", 0.5885, 0.0239, 0.8372], ["O", 0.3706, 0.8748, 0.4738], ["Zr", 0.2878, 0.2979, 0.6621], ["O", 0.381, 0.9831, 0.7248], ["O", 0.1349, 0.4527, 0.6587], ["Mg", 0.2837, 0.1092, 0.758], ["Mg", 0.672, 0.3401, 0.5388], ["O", 0.7793, 0.5055, 0.7289], ["Zr", 0.573, 0.7823, 0.8985], ["Mg", 0.3598, 0.0169, 0.8936], ["O", 0.4221, 0.8183, 0.5742], ["O", 0.753, 0.7203, 0.8905], ["Mg", 0.1303, 0.0362, 0.9203], ["Mg", 0.956, 0.4026, 0.5259], ["Mg", 0.661, 0.1234, 0.7504], ["Mg", 0.5673, 0.1622, 0.6408], ["O", 0.5803, 0.9613, 0.7799], ["O", 0.8157, 0.0258, 0.7492], ["O", 0.3334, 0.2481, 0.7241], ["Mg", 0.7118, 0.5819, 0.9268], ["Zr", 0.2463, 0.861, 0.7302], ["Mg", 0.302, 0.5844, 0.7367], ["O", 0.678, 0.9369, 0.9346], ["Zr", 0.1714, 0.6101, 0.8903], ["O", 0.5478, 0.4219, 0.4963], ["Mg", 0.4357, 0.8553, 0.8035], ["O", 0.5718, 0.7141, 0.8288], ["O", 0.2689, 0.965, 0.7998], ["O", 0.995, 0.8511, 0.6563], ["O", 0.3609, 0.7476, 0.7609], ["Zr", 0.5918, 0.861, 0.6075], ["O", 0.0459, 0.5398, 0.493], ["Mg", 0.7815, 0.9632, 0.6874], ["O", 0.3356, 0.5459, 0.5409], ["O", 0.2242, 0.2583, 0.8018], ["O", 0.2162, 0.9073, 0.8837], ["O", 0.3304, 0.6392, 0.8647], ["O", 0.5665, 0.0181, 0.4994], ["Mg", 0.0602, 0.6702, 0.5423], ["O", 0.6537, 0.6529, 0.4727], ["Zr", 0.7886, 0.6705, 0.693], ["O", 0.78, 0.4513, 0.9551], ["O", 0.0283, 0.9947, 0.5888], ["O", 0.4443, 0.3934, 0.8693], ["O", 0.5991, 0.3272, 0.6518], ["O", 0.3084, 0.982, 0.9526], ["Mg", 0.329, 0.7748, 0.6306], ["O", 0.0967, 0.8187, 0.7695], ["O", 0.0915, 0.4755, 0.5705], ["O", 0.1292, 0.1352, 0.4714], ["Zr", 0.4227, 0.3765, 0.5402], ["Zr", 0.3527, 0.2508, 0.8483], ["Zr", 0.0686, 0.6911, 0.6569], ["Mg", 0.2813, 0.8172, 0.9385], ["O", 0.5254, 0.2401, 0.5561], ["Zr", 0.1151, 0.91, 0.8299], ["O", 0.5516, 0.5873, 0.8994], ["O", 0.2338, 0.1732, 0.8896], ["Mg", 0.3958, 0.0017, 0.6617], ["Mg", 0.4579, 0.0789, 0.5497], ["Mg", 0.7519, 0.8849, 0.7832], ["O", 0.9533, 0.0189, 0.5025], ["Zr", 0.8743, 0.1177, 0.849], ["O", 0.2187, 0.7005, 0.6948], ["O", 0.1206, 0.1046, 0.9784], ["O", 0.1308, 0.2112, 0.6398], ["O", 0.3966, 0.4533, 0.6943], ["Mg", 0.3008, 0.8708, 0.5329], ["O", 0.1602, 0.6982, 0.6022], ["O", 0.9002, 0.6182, 0.6384], ["O", 0.1244, 0.7264, 0.9436], ["O", 0.7521, 0.9308, 0.5609], ["O", 0.2383, 0.9179, 0.6576], ["O", 0.757, 0.9688, 0.8461], ["Mg", 0.5488, 0.9047, 0.7183], ["Zr", 0.025, 0.3534, 0.616], ["O", 0.8472, 0.7371, 0.7961], ["O", 0.5436, 0.0282, 0.6015], ["O", 0.7439, 0.2089, 0.5008], ["O", 0.1381, 0.4443, 0.8647], ["O", 0.6416, 0.7056, 0.5692], ["O", 0.9211, 0.4969, 0.8069], ["O", 0.972, 0.2732, 0.9439], ["Mg", 0.7444, 0.7576, 0.5218], ["O", 0.6383, 0.2134, 0.9683], ["Mg", 0.7938, 0.2855, 0.9431], ["O", 0.6656, 0.4646, 0.8232], ["O", 0.3994, 0.6181, 0.6226], ["O", 0.4783, 0.9045, 0.8656], ["Mg", 0.6215, 0.1051, 0.9225], ["O", 0.754, 0.8286, 0.6414], ["O", 0.7779, 0.8675, 0.4746], ["O", 0.0781, 0.7149, 0.8449], ["O", 0.6251, 0.0564, 0.6908], ["O", 0.2811, 0.3306, 0.4987], ["O", 0.6452, 0.6358, 0.9818], ["O", 0.1324, 0.5127, 0.7636], ["Mg", 0.8387, 0.8811, 0.9012], ["Zr", 0.0848, 0.0205, 0.6504], ["Mg", 0.2475, 0.5378, 0.5999], ["Mg", 0.8894, 0.8649, 0.5976], ["O", 0.4172, 0.3792, 0.9765], ["Zr", 0.0817, 0.3746, 0.8055], ["O", 0.982, 0.9948, 0.8841], ["O", 0.8851, 0.3834, 0.4681], ["O", 0.8927, 0.8586, 0.9643], ["O", 0.2556, 0.5155, 0.9406], ["O", 0.6502, 0.3095, 0.7373], ["Zr", 0.5079, 0.4814, 0.638], ["O", 0.7522, 0.2173, 0.8049], ["O", 0.0063, 0.0476, 0.8025], ["Zr", 0.7541, 0.0227, 0.5076], ["Mg", 0.6217, 0.2871, 0.848], ["O", 0.4817, 0.2343, 0.7993], ["O", 0.4527, 0.7714, 0.9479], ["O", 0.1788, 0.762, 0.5068], ["O", 0.4856, 0.8446, 0.6604], ["Zr", 0.9718, 0.1128, 0.7417], ["Zr", 0.7873, 0.3903, 0.7803], ["Zr", 0.4697, 0.3473, 0.7452], ["Mg", 0.428, 0.4788, 0.9255], ["Zr", 0.0047, 0.663, 0.7831], ["O", 0.2702, 0.0456, 0.5458], ["O", 0.8853, 0.7058, 0.558], ["Zr", 0.0944, 0.0961, 0.5384], ["O", 0.9023, 0.3668, 0.6616], ["O", 0.9285, 0.0745, 0.6786], ["O", 0.7435, 0.2014, 0.8891], ["Zr", 0.4764, 0.5624, 0.8358], ["O", 0.0208, 0.2513, 0.5576], ["O", 0.3873, 0.1654, 0.6455], ["O", 0.5699, 0.4813, 0.5765], ["Mg", 0.0878, 0.2959, 0.8987], ["Mg", 0.0056, 0.4506, 0.7084], ["O", 0.6745, 0.5677, 0.6534], ["Mg", 0.1978, 0.4821, 0.5118], ["O", 0.4947, 0.1384, 0.8764], ["Mg", 0.4708, 0.6464, 0.5621], ["Mg", 0.7366, 0.3833, 0.6825], ["O", 0.4143, 0.4897, 0.7801]]}, "structure_after_r2scan": {"lattice_angstrom": [[11.115, 0.0, 0.0], [0.0, 11.115, 0.0], [0.0, 0.0, 31.204]], "sites_fractional": [["Ga", 0.0163, 0.0304, 0.4465], ["Ga", 0.229, 0.2522, 0.4477], ["Ga", 0.9819, 0.4867, 0.4424], ["Ga", 0.2513, 0.7768, 0.4475], ["Ga", 0.4831, 0.9732, 0.4494], ["Ga", 0.7722, 0.2732, 0.4483], ["Ga", 0.557, 0.5234, 0.4514], ["Ga", 0.7256, 0.7548, 0.4342], ["P", 0.1195, 0.3758, 0.3992], ["As", 0.3784, 0.1324, 0.4073], ["P", 0.1223, 0.8856, 0.4026], ["As", 0.3745, 0.6177, 0.4097], ["P", 0.6367, 0.3815, 0.4019], ["As", 0.8692, 0.1259, 0.4013], ["P", 0.6052, 0.8798, 0.3953], ["As", 0.8769, 0.6336, 0.3998], ["Ga", 0.0018, 0.2479, 0.3556], ["Ga", 0.2512, 0.0079, 0.3586], ["Ga", 0.0091, 0.7554, 0.3563], ["Ga", 0.248, 0.5009, 0.3579], ["Ga", 0.5069, 0.2531, 0.3591], ["Ga", 0.742, 0.9996, 0.3556], ["Ga", 0.4929, 0.741, 0.3561], ["Ga", 0.7503, 0.5033, 0.3556], ["P", 0.125, 0.125, 0.3117], ["As", 0.375, 0.375, 0.3117], ["P", 0.125, 0.625, 0.3117], ["As", 0.375, 0.875, 0.3117], ["P", 0.625, 0.125, 0.3117], ["As", 0.875, 0.375, 0.3117], ["P", 0.625, 0.625, 0.3117], ["As", 0.875, 0.875, 0.3117], ["Ga", 0.0044, 0.0, 0.2672], ["Ga", 0.2456, 0.25, 0.2672], ["Ga", 0.0044, 0.5, 0.2672], ["Ga", 0.2456, 0.75, 0.2672], ["Ga", 0.5044, 0.0, 0.2672], ["Ga", 0.7456, 0.25, 0.2672], ["Ga", 0.5044, 0.5, 0.2672], ["Ga", 0.7456, 0.75, 0.2672], ["P", 0.125, 0.375, 0.2226], ["As", 0.375, 0.125, 0.2226], ["P", 0.125, 0.875, 0.2226], ["As", 0.375, 0.625, 0.2226], ["P", 0.625, 0.375, 0.2226], ["As", 0.875, 0.125, 0.2226], ["P", 0.625, 0.875, 0.2226], ["As", 0.875, 0.625, 0.2226], ["Ga", 0.0044, 0.25, 0.1781], ["Ga", 0.2456, 0.0, 0.1781], ["Ga", 0.0044, 0.75, 0.1781], ["Ga", 0.2456, 0.5, 0.1781], ["Ga", 0.5044, 0.25, 0.1781], ["Ga", 0.7456, 0.0, 0.1781], ["Ga", 0.5044, 0.75, 0.1781], ["Ga", 0.7456, 0.5, 0.1781], ["P", 0.125, 0.125, 0.1336], ["As", 0.375, 0.375, 0.1336], ["P", 0.125, 0.625, 0.1336], ["As", 0.375, 0.875, 0.1336], ["P", 0.625, 0.125, 0.1336], ["As", 0.875, 0.375, 0.1336], ["P", 0.625, 0.625, 0.1336], ["As", 0.875, 0.875, 0.1336], ["Ga", 0.0008, 0.0003, 0.0862], ["Ga", 0.2473, 0.2481, 0.0892], ["Ga", 0.0096, 0.4975, 0.087], ["Ga", 0.2434, 0.7488, 0.0882], ["Ga", 0.5076, 0.9993, 0.0886], ["Ga", 0.7508, 0.2415, 0.0886], ["Ga", 0.5005, 0.5045, 0.0911], ["Ga", 0.7527, 0.7448, 0.0877], ["P", 0.1234, 0.3607, 0.0409], ["As", 0.3888, 0.1358, 0.0454], ["P", 0.1304, 0.8765, 0.0423], ["As", 0.3642, 0.6138, 0.0432], ["P", 0.6316, 0.3832, 0.0522], ["As", 0.8572, 0.1061, 0.0374], ["P", 0.62, 0.8626, 0.0436], ["As", 0.8948, 0.6309, 0.0404], ["Ga", 0.0125, 0.2158, 0.9982], ["Ga", 0.2476, 0.0242, 0.0047], ["Ga", 0.0092, 0.7689, 0.99], ["Ga", 0.2699, 0.4572, 0.9976], ["Ga", 0.516, 0.2751, 0.0042], ["Ga", 0.7519, 0.9319, 0.9902], ["Ga", 0.5119, 0.7208, 0.0018], ["Ga", 0.7398, 0.5108, 0.0078], ["O", 0.9641, 0.2582, 0.8482], ["O", 0.117, 0.0347, 0.7241], ["O", 0.6929, 0.799, 0.7245], ["Zr", 0.7559, 0.5712, 0.5929], ["O", 0.3322, 0.3791, 0.6068], ["O", 0.8075, 0.4204, 0.5643], ["O", 0.9449, 0.2936, 0.7548], ["Mg", 0.7283, 0.6319, 0.8328], ["O", 0.9494, 0.6379, 0.7176], ["Mg", 0.5706, 0.0162, 0.8381], ["O", 0.3666, 0.8749, 0.4716], ["Zr", 0.2727, 0.2855, 0.6609], ["O", 0.3616, 0.9683, 0.7285], ["O", 0.1056, 0.4484, 0.6636], ["Mg", 0.2642, 0.0991, 0.7598], ["Mg", 0.659, 0.3335, 0.5385], ["O", 0.7747, 0.4893, 0.7283], ["Zr", 0.5584, 0.7743, 0.8985], ["Mg", 0.3412, 0.0107, 0.894], ["O", 0.4155, 0.8146, 0.5734], ["O", 0.7383, 0.7121, 0.8912], ["Mg", 0.107, 0.034, 0.9212], ["Mg", 0.9606, 0.3968, 0.5276], ["Mg", 0.6393, 0.1154, 0.7522], ["Mg", 0.5527, 0.1512, 0.642], ["O", 0.5612, 0.9524, 0.7811], ["O", 0.7954, 0.0197, 0.7508], ["O", 0.3151, 0.233, 0.7228], ["Mg", 0.697, 0.5724, 0.9271], ["Zr", 0.2241, 0.848, 0.7307], ["Mg", 0.2801, 0.5743, 0.7389], ["O", 0.6645, 0.9293, 0.9353], ["Zr", 0.1548, 0.6036, 0.8915], ["O", 0.5396, 0.4208, 0.4963], ["Mg", 0.4136, 0.8523, 0.804], ["O", 0.5564, 0.706, 0.8293], ["O", 0.252, 0.9633, 0.8048], ["O", 0.9891, 0.8324, 0.654], ["O", 0.3384, 0.738, 0.7634], ["Zr", 0.5827, 0.8582, 0.6076], ["O", 0.0504, 0.5286, 0.4943], ["Mg", 0.7606, 0.9559, 0.6894], ["O", 0.3314, 0.5482, 0.5406], ["O", 0.2044, 0.2547, 0.802], ["O", 0.1952, 0.9026, 0.8878], ["O", 0.3151, 0.6281, 0.8659], ["O", 0.5638, 0.0112, 0.4991], ["Mg", 0.048, 0.6478, 0.5452], ["O", 0.6495, 0.6503, 0.4725], ["Zr", 0.7726, 0.6633, 0.6935], ["O", 0.7748, 0.4447, 0.9549], ["O", 0.0178, 0.9892, 0.5891], ["O", 0.4283, 0.3847, 0.8692], ["O", 0.5775, 0.3171, 0.6522], ["O", 0.3134, 0.9752, 0.9544], ["Mg", 0.3164, 0.7711, 0.6295], ["O", 0.0796, 0.813, 0.7719], ["O", 0.061, 0.4802, 0.5783], ["O", 0.1257, 0.1391, 0.4718], ["Zr", 0.4058, 0.3751, 0.5377], ["Zr", 0.3332, 0.2438, 0.8481], ["Zr", 0.0566, 0.6666, 0.6558], ["Mg", 0.2697, 0.8125, 0.9405], ["O", 0.5054, 0.2366, 0.5521], ["Zr", 0.0974, 0.9044, 0.8323], ["O", 0.5384, 0.5778, 0.8994], ["O", 0.2149, 0.1662, 0.8897], ["Mg", 0.3762, 0.9959, 0.6668], ["Mg", 0.4507, 0.0713, 0.5491], ["Mg", 0.7324, 0.8763, 0.7843], ["O", 0.9504, 0.0163, 0.502], ["Zr", 0.8541, 0.11, 0.8498], ["O", 0.2005, 0.6891, 0.6958], ["O", 0.1168, 0.0987, 0.9794], ["O", 0.1149, 0.2016, 0.6428], ["O", 0.3787, 0.4417, 0.6943], ["Mg", 0.2965, 0.8582, 0.5303], ["O", 0.1529, 0.6926, 0.6019], ["O", 0.8805, 0.6065, 0.6404], ["O", 0.1129, 0.7194, 0.9451], ["O", 0.7486, 0.9199, 0.5608], ["O", 0.2245, 0.9093, 0.6595], ["O", 0.7386, 0.9599, 0.8467], ["Mg", 0.5315, 0.8939, 0.7196], ["Zr", 0.0068, 0.3464, 0.6186], ["O", 0.829, 0.7301, 0.7971], ["O", 0.5507, 0.0272, 0.5985], ["O", 0.7359, 0.2029, 0.501], ["O", 0.117, 0.4386, 0.866], ["O", 0.6336, 0.6998, 0.5704], ["O", 0.899, 0.4902, 0.8081], ["O", 0.9594, 0.2554, 0.9442], ["Mg", 0.7382, 0.7524, 0.5231], ["O", 0.6273, 0.2065, 0.9695], ["Mg", 0.7818, 0.2761, 0.9442], ["O", 0.6457, 0.4572, 0.8236], ["O", 0.3874, 0.6131, 0.6229], ["O", 0.4607, 0.8964, 0.8665], ["Mg", 0.6031, 0.0972, 0.9241], ["O", 0.7414, 0.8222, 0.6431], ["O", 0.7756, 0.8628, 0.4754], ["O", 0.0608, 0.7103, 0.8467], ["O", 0.6034, 0.0488, 0.6927], ["O", 0.2759, 0.355, 0.4912], ["O", 0.6395, 0.6302, 0.9827], ["O", 0.1139, 0.5113, 0.7679], ["Mg", 0.8231, 0.8726, 0.9016], ["Zr", 0.0682, 0.0056, 0.6515], ["Mg", 0.237, 0.5322, 0.5961], ["Mg", 0.8797, 0.8515, 0.5991], ["O", 0.4091, 0.3774, 0.9769], ["Zr", 0.0604, 0.3696, 0.8064], ["O", 0.9621, 0.9899, 0.885], ["O", 0.8834, 0.3781, 0.4695], ["O", 0.8835, 0.8558, 0.9647], ["O", 0.2396, 0.5071, 0.9413], ["O", 0.6291, 0.3039, 0.7383], ["Zr", 0.4906, 0.4728, 0.6381], ["O", 0.7268, 0.2083, 0.8062], ["O", 0.9867, 0.0385, 0.8035], ["Zr", 0.7503, 0.0163, 0.5086], ["Mg", 0.6007, 0.279, 0.8499], ["O", 0.4576, 0.221, 0.7987], ["O", 0.4415, 0.7586, 0.9482], ["O", 0.1907, 0.7297, 0.5013], ["O", 0.4717, 0.8446, 0.6596], ["Zr", 0.9537, 0.1019, 0.7426], ["Zr", 0.7673, 0.3798, 0.7813], ["Zr", 0.4479, 0.3367, 0.745], ["Mg", 0.4108, 0.4745, 0.9249], ["Zr", 0.9874, 0.6568, 0.7844], ["O", 0.2618, 0.0329, 0.5441], ["O", 0.8751, 0.6922, 0.5593], ["Zr", 0.0878, 0.0904, 0.5395], ["O", 0.8762, 0.3495, 0.6613], ["O", 0.9115, 0.0563, 0.68], ["O", 0.7261, 0.1928, 0.8904], ["Zr", 0.4611, 0.5544, 0.8356], ["O", 0.0214, 0.2471, 0.5591], ["O", 0.3723, 0.1529, 0.6434], ["O", 0.5602, 0.4751, 0.5775], ["Mg", 0.0699, 0.2898, 0.8986], ["Mg", 0.9665, 0.4418, 0.7091], ["O", 0.6566, 0.557, 0.6554], ["Mg", 0.2251, 0.5412, 0.4922], ["O", 0.4774, 0.1322, 0.8769], ["Mg", 0.4655, 0.6417, 0.5638], ["Mg", 0.7139, 0.3749, 0.683], ["O", 0.3967, 0.4798, 0.7804]]}, "definitions": "The barrier for holes is the channel's valence edge less the insulator's, and that for electrons is the insulator's conduction edge less the channel's. By our own rule, the glass's valence edge passes over one filled level for every 20 anions, which in oxides usually puts it 0.2 to 0.7 eV under the highest, and with nitrogen can put it further. Its conduction edge passes over up to as many empty levels that are spread over fewer than ten atoms.", "run_times": ["r²SCAN and HSE06 on the channel's crystal in our DFT code (8 atoms): 49 s on 16 vCPUs (AMD EPYC).", "melt, quench and vibrations of the glass with PET-MAD, 6 runs (113 atoms): 1,947 to 2,046 s each on 4 vCPUs (AMD EPYC).", "r²SCAN relaxation of the glass in our DFT code, 6 runs (113 atoms): 136 to 338 s each on 16 vCPUs (AMD EPYC, Intel Xeon).", "levels of the glass in our DFT code, once with HSE06 and twice with dielectric-dependent PBE0, 6 runs (113 atoms): 216 to 600 s each on 16 vCPUs (AMD EPYC, Intel Xeon).", "melt and quench of the insulator on the channel with PET-MAD, 10 runs (237 atoms): 766 to 2,568 s each on 16 vCPUs (AMD EPYC, Intel Xeon).", "r²SCAN relaxation of the stack in our DFT code, 10 runs (237 atoms): 173 to 738 s each on 16 vCPUs (AMD EPYC, Intel Xeon)."]}